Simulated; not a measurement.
{"formula": "ScTi5C6", "space_group": "C2/m", "property": "optical response and colour of a metal", "method": {"name": "r²SCAN", "program": "dft", "known_error": "In our tests on 21 metals, its reflectance near 633 nm missed the measured one by 4 percentage points in the median, but by 19 to 28 in copper, TiN and AuAl₂, and in an earlier test by 38 in VN."}, "notes": ["The spectrum is that of independent particles, without local fields or spin–orbit coupling. The free electrons' damping isn't calculated, but taken as 0.1 eV. The transitions between bands are smeared by 0.1 eV, and their lifetimes, which would smooth peaks and dips, are left out.", "A reflectance is a flat surface's at normal incidence, and the colour is that of its mirror reflection in daylight. They and ε are means over polarisations. The film is free-standing and has that mean ε, and the sunlight is AM1.5G. The sphere is far smaller than the wavelength, and a value for a range is a mean over photon energy.", "The lowest plasmon is taken as the first energy at which ε₁ rises through zero with an ε₂ under 2, or under 5 if that zero is sharp. The strongest peak of energy loss can lie far higher. Over 8 eV ε₁ often grazes zero, so the plasmon can be many eV wide, and another zero could have counted. Its energy hasn't been tested against measurement."], "structure": {"cell": {"a": 5.364, "b": 9.293, "c": 5.364, "beta": 109.52}, "sites": [["Sc", "2a", 0, 0, 0], ["Ti", "2d", 0, 0.5, 0.5], ["Ti", "4g", 0, 0.333, 0], ["Ti", "4h", 0, 0.1665, 0.5], ["C", "4i", 0.2572, 0, 0.7444], ["C", "8j", 0.2436, 0.3287, 0.7447]], "relaxed_in": "r²SCAN", "starting_structure": "a calculated one from the Alexandria database"}, "values": {"unscreened_plasma_energy_of_free_electrons_eV": 4.61, "least_unscreened_plasma_energy_over_polarisations_eV": 4.54, "polarisation_of_plasmon_and_onset": "none, as they are those of the mean ε", "lowest_plasmon_eV": 11.91, "interband_onset_eV": null, "reflectance_percent": {"450 nm": 41, "550 nm": 43, "633 nm": 48, "650 nm": 49}, "permittivity_at_633_nm": {"ε1": -0.13, "ε2": 14}, "interband_ε2": {"0.5 eV": 36, "0.75 eV": 35, "1 eV": 30, "1.25 eV": 24, "1.5 eV": 17, "2 eV": 13, "3 eV": 13, "5 eV": 11}, "plasmonic_quality_−ε1/ε2_at_633_nm": 0.01, "colour_CIELAB": {"L*": 72, "a*": 3, "b*": 3, "C*": 4}, "sunlight_absorbed_by_an_opaque_piece_percent": 46, "daylight_through_a_10_nm_film_percent": 35, "width_of_hyperbolic_range_eV": 0.0, "absorption_of_a_small_sphere_in_water_um2_per_um3": {"400 to 700 nm": 17, "700 to 1350 nm": 6.9}, "mean_interband_ε2_from_800_to_2500_nm": 29}, "ground_state": {"method": "r²SCAN", "program": "dft", "energy_above_hull_meV_per_atom": 53, "magnetic_order": "none"}, "notes_on_the_results": {"notes": ["The free electrons' plasma energy is 4.61 eV (4.7 nearly perpendicular to the ab plane, 4.6 at 9° from a and 4.5 along b). The mean ε₁ first rises through zero at 1.98 eV, but with an ε₂ of 14 that is too damped to count as a plasmon. The lowest zero that is sharp, or has little loss, is the plasmon at 11.91 eV.", "The mean ε₂ of the transitions between bands is already over 1 at 0.3 eV, the lowest energy that is looked at, so no onset is given. A clear window, in which it stays under 1 just above the plasmon, is looked for only where the plasmon lies under 5 eV.", "At 633 nm, by axis, ε is −0.60 + 14i at 47° from c, 0.08 + 14i along b and 0.14 + 14i at 28° from a.", "The absorption of a small sphere of it in water has no strong, clear peak between 0.5 and 5 eV, but rises to 41 μm² per μm³ by 5 eV. The sphere's plasmon needs ε₁ near −3.5 and a small ε₂.", "From 1.94 eV to 2.09 eV, ε₁ is negative for one polarisation and positive for another, and that is the widest of several such stretches. But to count as hyperbolic it has to be larger in size than ε₂ in both, and no such range is 0.05 eV wide. Within that stretch it comes nearest at 2.00 eV, where ε is −0.45 + 14i at 47° from c and 0.47 + 13i at 28° from a."]}, "run_times": {"this_property": ["r²SCAN single point with independent-particle optics (12 atoms, 8×8×8 k-mesh, 121 bands, k·p interpolation between the k-points): 41 s on 16 vCPUs (AMD EPYC)."]}}